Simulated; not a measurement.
{"formula": "NaAc2InTe4", "space_group": "P2/m", "property": "relaxed structure and formation energy", "method": {"name": "r²SCAN+rVV10", "program": "dft", "known_error": "On compounds with a large volume per atom in our tests, it missed measured formation enthalpies by 0.06 eV per atom and volumes by 1.7% on average."}, "notes": ["A learned potential took the relaxation's first steps, and DFT finished it. No distortion of lower symmetry was looked for, except any that an order of spins or orbitals brings, so the crystal may be unstable against one.", "The values with spin–orbit coupling rest on a further run, with no atom moved. All the others leave it out.", "The hull is built from a list of measured and predicted phases of these elements, in the same method. Most of those were relaxed by a learned potential and then loosely by DFT, which in a few left the potential's cell as it was.", "A label such as Ac1 counts that element's sites, in the structure's order.", "The formation energy is relative to bcc Na, fcc In, fcc Ac and trigonal Te.", "Our list of phases has no other structure of this formula, so none was compared.", "Actinium has no stable isotope, so this crystal is radioactive.", "Without spin–orbit coupling, a narrow gap in r²SCAN+rVV10 of a compound of Sb, Te, Hg or Tl can be too wide as well as too narrow."], "structure": {"cell": {"a": 8.247, "b": 4.756, "c": 8.214, "beta": 109.59}, "sites": [["Na", "1a", 0, 0, 0], ["In", "1e", 0.5, 0.5, 0], ["Ac", "1f", 0, 0.5, 0.5], ["Ac", "1g", 0.5, 0, 0.5], ["Te", "2m", 0.2463, 0, 0.7425], ["Te", "2n", 0.2498, 0.5, 0.2548]], "relaxed_in": "r²SCAN+rVV10", "before_relaxation": {"source": "a calculated one from the Alexandria database", "space_group": "P2/m", "cell": {"a": 8.29, "b": 4.784, "c": 8.351, "beta": 109.42}, "sites": [["Na", "1a", 0, 0, 0], ["In", "1e", 0.5, 0.5, 0], ["Ac", "1f", 0, 0.5, 0.5], ["Ac", "1g", 0.5, 0, 0.5], ["Te", "2m", 0.2452, 0, 0.7382], ["Te", "2n", 0.2515, 0.5, 0.2593]]}}, "values": {"formation_energy_eV_per_atom": -1.425, "energy_above_hull_meV_per_atom": 67, "cohesive_energy_eV_per_atom": 4.11, "band_gap_eV": 0.83, "gap_is_direct": false, "least_direct_gap_eV": 1.26, "density_g_per_cm3": 6.03, "volume_Å3_per_atom": 37.94, "magnetic_order": "none", "formation_energy_with_spin_orbit_eV_per_atom": -1.418, "band_gap_with_spin_orbit_eV": 0.81, "least_direct_gap_with_spin_orbit_eV": 1.24, "dimensions_of_bonding": 3, "is_polar": false, "nearest_neighbours_Å": {"Ac–Te": 3.32, "Na–Te": 3.37, "In–Te": 3.4}, "neighbours": {"Na": "6 Te (4 at 3.37 and 2 at 3.39 Å) [NaTe₆ octahedron]", "In": "6 Te at 3.40 Å [InTe₆ octahedron]", "Ac1": "6 Te (4 at 3.32 and 2 at 3.33 Å) [AcTe₆ octahedron]", "Ac2": "6 Te at 3.34 Å [AcTe₆ octahedron]", "Te1": "3 Ac (2 at 3.32 and 1 at 3.34 Å), 1 Na at 3.39 Å and 2 In at 3.40 Å", "Te2": "3 Ac (1 at 3.33 and 2 at 3.34 Å), 2 Na at 3.37 Å and 1 In at 3.40 Å"}, "lowest_mixture_of_other_formulas": [{"formula": "NaAc5Te8", "space_group": "I-4", "share_of_atoms": 0.656, "formation_energy_eV_per_atom": -1.866, "structure_is_from": "Alexandria"}, {"formula": "Na2In2Te3", "space_group": "C2/m", "share_of_atoms": 0.219, "formation_energy_eV_per_atom": -0.752, "structure_is_by_analogy": true}, {"formula": "NaAcTe2", "space_group": "R-3m", "share_of_atoms": 0.062, "formation_energy_eV_per_atom": -1.651, "structure_is_by_analogy": true}, {"formula": "In", "share_of_atoms": 0.062}], "energy_above_that_mixture_meV_per_atom": 67}, "notes_on_the_results": {"notes": ["Through its 6 Te, Na shares edges with 2 Na, 4 In and 6 Ac, and corners with 6 Ac. Through its 6 Te, In shares edges with 4 Na, 2 In and 6 Ac, and corners with 6 Ac. Through its 6 Te, Ac1 shares edges with 4 Na, 2 In and 6 Ac, and corners with 6 In. Through its 6 Te, Ac2 shares edges with 2 Na, 4 In and 6 Ac, and corners with 6 Na.", "No moments survive from a start with parallel spins.", "The band gap is indirect, from the zone-boundary point k = (0, 0, 0.5) to the zone-boundary point k = (0.5, 0.5, −0.5). The least direct gap lies at the zone-boundary point k = (0, 0, 0.5). Here k is in the reciprocal axes of the conventional cell."]}, "run_times": {"relaxation_and_ground_state": ["The learned potential PET-MAD, first guess at the structure, which DFT may not use (8 atoms): 9 s on 4 vCPUs (Intel Xeon).", "r²SCAN+rVV10 single point, 2 runs (8 atoms): 37 s (48 k-points) and 67 s (32 k-points, spin-polarised) on 4 vCPUs (Intel Xeon).", "r²SCAN+rVV10 relaxation (8 atoms, 32 k-points, 8 steps): 5.1 min on 4 vCPUs (Intel Xeon).", "r²SCAN+rVV10 relaxation (8 atoms, 120 k-points, 6 steps): 96 s on 16 vCPUs (Intel Xeon).", "r²SCAN+rVV10 single point with band energies (8 atoms, 80 k-points, bands at 138 k-points): 25 s on 16 vCPUs (Intel Xeon).", "r²SCAN+rVV10 single point with band energies (8 atoms, 80 k-points, bands at 26 k-points): 46 s on 4 vCPUs (Intel Xeon).", "r²SCAN+rVV10+SOC single point with band energies (8 atoms, 48 k-points, bands at 11 k-points): 98 s on 16 vCPUs (Intel Xeon).", "Together these used 89 vCPU-minutes."]}}